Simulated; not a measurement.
{"formula": "C16H18Cu3N2O18P4", "space_group": "P-1", "property": "refractive index and optical absorption", "method": {"name": "r²SCAN+rVV10 by independent particles, moved to HSE06's gap, without excitons, local fields, phonons or spin–orbit coupling", "program": "dft", "known_error": "We have no test on magnets, and in our tests on 54 other crystals with direct gaps over 1.2 eV, it missed the refractive index measured below the gap by 3% on average."}, "notes": ["The onsets share the error of HSE06's gap. In our tests on nine magnetic oxides of copper, HSE06's gap was always wider than the measured one, by 1.4 eV on average.", "The remaining notes are on the crystal's structure and ground state.", "r²SCAN binds monovalent Cu in oxides too weakly against divalent Cu and the metal, by about 0.1 eV for each Cu atom in our test against measurement. So it makes Cu₂O unstable against CuO and Cu, though the real one is stable.", "Without a U, the gap in r²SCAN+rVV10 of a compound with moments on an open d shell can be several times too narrow.", "r²SCAN+rVV10 can choose the wrong magnetic order, or give one to a crystal that really has none."], "caution": "Some of these results are doubtful; see the notes after them.", "values": {"refractive_index_at_long_wavelengths": 1.69, "electronic_permittivity": 2.87, "refractive_index_at_589_nm": 1.72, "refractive_index_at_589_nm_by_polarisation": {"at 36° from a": 1.56, "at 46° from c": 1.74, "at 51° from b": 1.85}, "birefringence_at_long_wavelengths": 0.254, "birefringence_at_589_nm": 0.286, "abbe_number": 34, "onset_of_direct_absorption_at_1_per_μm_eV": 4.0, "onset_above_band_gap_eV": 0.0, "onset_of_direct_absorption_at_10_per_μm_eV": 4.23, "direct_absorption_at_589_nm_per_μm": 0, "efficiency_of_an_ideal_solar_cell_0.5_μm_thick_by_direct_absorption_percent": 0.0}, "structure": {"cell": {"a": 8.381, "b": 8.936, "c": 9.492, "alpha": 110.01, "beta": 101.42, "gamma": 108.92}, "sites": [["N", "2i", 0.3122, 0.542, 0.9875], ["H", "2i", 0.1334, 0.5157, 0.6103], ["H", "2i", 0.123, 0.3937, 0.0537], ["H", "2i", 0.1776, 0.6586, 0.2982], ["H", "2i", 0.2818, 0.4314, 0.8842], ["H", "2i", 0.1589, 0.9006, 0.4754], ["H", "2i", 0.3571, 0.9895, 0.9353], ["H", "2i", 0.4058, 0.9527, 0.3519], ["H", "2i", 0.4294, 0.878, 0.7859], ["H", "2i", 0.4963, 0.3074, 0.0739], ["Cu", "1a", 0, 0, 0], ["Cu", "2i", 0.2717, 0.25, 0.5262], ["C", "2i", 0.1998, 0.9131, 0.693], ["C", "2i", 0.2189, 0.5252, 0.085], ["C", "2i", 0.2517, 0.6723, 0.2187], ["C", "2i", 0.3817, 0.9804, 0.8247], ["C", "2i", 0.3804, 0.8349, 0.2492], ["C", "2i", 0.4383, 0.6962, 0.014], ["C", "2i", 0.4792, 0.4383, 0.4128], ["C", "2i", 0.4775, 0.8481, 0.1467], ["P", "2i", 0.0443, 0.7202, 0.7046], ["P", "2i", 0.1035, 0.0756, 0.7327], ["O", "2i", 0.0106, 0.7887, 0.8602], ["O", "2i", 0.0925, 0.0127, 0.38], ["O", "2i", 0.118, 0.3831, 0.4478], ["O", "2i", 0.1227, 0.1396, 0.9086], ["O", "2i", 0.1467, 0.6039, 0.7183], ["O", "2i", 0.2157, 0.234, 0.7103], ["O", "2i", 0.2249, 0.8627, 0.5433], ["O", "2i", 0.387, 0.2771, 0.3661], ["O", "2i", 0.4584, 0.4906, 0.67]], "relaxed_in": "r²SCAN+rVV10", "starting_structure": "a measured one from the Crystallography Open Database"}, "ground_state": {"method": "r²SCAN+rVV10", "program": "dft", "energy_above_hull_meV_per_atom": 209, "magnetic_order": "antiferromagnetic"}, "notes_on_the_results": {"notes": ["Every transition is moved up by 2.28 eV, which makes the least direct gap 4.00 eV, as in HSE06. That is also its band gap.", "The transition across r²SCAN+rVV10's least direct gap is forbidden or nearly so: its Kane energy 2|p|²/m is under 0.01 eV. The first transition at that point whose mean Kane energy is 1 eV or more lies 2.44 eV higher.", "Some polarisation reaches 1 per μm at 4.00 eV, and each has done so by 4.57 eV. But they don't all reach it at once until 5.35 eV.", "Up to 11 eV, the mean ε₂, smoothed by 0.1 eV, has peaks of 1.2 at 4.4 eV, 1.5 at 6.5 eV, 2.3 at 7.7 eV and 1.6 at 8.6 eV.", "The shift exceeds the gap that it corrects, so the strength of the absorption near the edge is uncertain. Where that absorption is strong, the index is uncertain too, even at long wavelengths. In a magnet one shift for all transitions is crude, and those within an ion's own shell, which colour many such crystals, are missing. Local fields would lower the index and the absorption most for light polarised perpendicular to its layers. In our tests on four layered semiconductors, that index less the one within the layers was 0.2 to 0.6 too high, so a large birefringence may be half the real one, and a small one many times too small or of the wrong sign."]}, "run_times": {"this_property": ["HSE06 single point with band energies (122 atoms, 4 k-points, bands at 2 k-points, spin-polarised): 78 s on 32 vCPUs (AMD EPYC).", "r²SCAN+rVV10 single point with independent-particle optics (122 atoms, 40 k-points, 20-point k-mesh for the optics, 566 bands, k·p interpolation between the k-points, spin-polarised): 4.8 min on 16 vCPUs (AMD EPYC).", "r²SCAN+rVV10 single point with independent-particle optics (122 atoms, 40 k-points, 1 k-point for the optics, 156 empty bands, spin-polarised): 6.0 min on 16 vCPUs (AMD EPYC).", "Together these used 3.6 vCPU-hours."]}}